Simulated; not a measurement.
{"formula": "Na2LaNpO6", "space_group": "P2_1/c", "property": "effective masses", "method": {"name": "r²SCAN without spin–orbit coupling or phonons, as the bare bands' conductivity masses, averaged over each edge's carriers at 300 K", "program": "The DFT code and BoltzTraP2 26.3.1"}, "notes": ["A carrier's mass is the harmonic mean over directions.", "The distance to the next band is the least at one k-point, among the states within 0.1 eV of the edge.", "Values are capped at 50 mₑ. A heavier mass is only rough, and the interpolation's noise can make it far too light.", "In reality an actinide's 5f bands are much changed by spin–orbit coupling and by correlation, which are left out, so the figures for any edge that is made of them are only a rough guide.", "Coordinates of k are in the reciprocal axes of the conventional cell.", "The remaining notes are on the crystal's structure and ground state.", "Where empty 5f levels set the gap, that in r²SCAN can be far narrower than a hybrid functional's, and we haven't tested it against measurement.", "With spin–orbit coupling a gap in r²SCAN is usually too narrow, so it needn't be nearer the real one than the gap without."], "caution": "Some of these results are doubtful; see the notes after them.", "structure": {"cell": {"a": 5.788, "b": 6.012, "c": 10.167, "beta": 124.61}, "sites": [["Na", "4e", 0.2359, 0.0416, 0.7411], ["La", "2a", 0, 0, 0], ["Np", "2d", 0.5, 0, 0.5], ["O", "4e", 0.1615, 0.1682, 0.4518], ["O", "4e", 0.2674, 0.7195, 0.4289], ["O", "4e", 0.3853, 0.0621, 0.2744]], "relaxed_in": "r²SCAN", "starting_structure": "a calculated one from the Alexandria database"}, "values": {"electron_mass_mₑ": "over 50", "electron_masses_by_direction_mₑ": {"at 15° from a": "over 50", "at 15° from the normal to the ab plane": "over 50", "along b": "over 50"}, "electron_density_of_states_mass_mₑ": "over 50", "conduction_bottom_at": "zone-boundary point k = (0.5, 0, 0)", "distance_to_the_next_conduction_band_eV": 0.0, "hole_mass_mₑ": 4.3, "hole_masses_by_direction_mₑ": {"at 4° from the normal to the bc plane": 3.2, "at 4° from c": 4.7, "along b": 6.0}, "hole_density_of_states_mass_mₑ": 7.4, "effective_density_of_valence_states_at_300_K_per_cm3": 5.1e+20, "valence_top_at": "Γ", "distance_to_the_next_valence_band_eV": 0.0}, "ground_state": {"method": "r²SCAN", "program": "dft", "energy_above_hull_meV_per_atom": 53, "magnetic_order": "none"}, "notes_on_the_results": {"notes": ["The conduction band comes within 0.02 eV of its bottom at Γ too.", "Electrons, whose edge lies at the zone-boundary point k = (0.5, 0, 0): 1500 mₑ at 15° from a, 2200 at 15° from the normal to the ab plane and 3100 along b, with a harmonic mean of 2100. Their band comes within 0.02 eV of that edge at Γ, where the gap counts as direct. Their density-of-states mass, with all bands and valleys, is 59 mₑ. Two bands meet at the edge, to within 5 meV.", "The gap of these bands, 1.41 eV, is well under HSE06's with spin–orbit coupling, 2.67, so their edges may be other states than the real ones, or have other shapes."], "on_the_method": {"known_error": "We have no test on bands as narrow as its electrons' and holes', whose masses depend strongly on the functional, and whose real carriers often hop as small polarons."}}, "run_times": {"this_property": ["r²SCAN single point with band energies, 5 runs (20 atoms, 36 k-points): from 10 s (bands at 63 k-points) to 54 s (bands at 320 k-points) on 16 vCPUs, summing to 2.9 min.", "r²SCAN single point with band energies (20 atoms, 36 k-points, bands at 1 k-point): 21 s on 4 vCPUs (Intel Xeon).", "BoltzTraP2, band interpolation and Boltzmann transport (20 atoms, 10 bands, 579 irreducible k-points): 6 s on 4 vCPUs (Intel Xeon).", "Together these used 48 vCPU-minutes."]}}